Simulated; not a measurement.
{"formula": "Ni", "space_group": "P6_3/mmc", "property": "orbital make-up of the electronic states", "method": {"name": "r²SCAN, with Löwdin's projections of the states", "program": "our DFT code", "known_error": "In our tests on 61 crystals, our DFT code and VASP agreed within 0.05 eV on a centre and 1 point on a share nine times in ten, but another choice of orbitals often changes a share by 10 to 60% of itself, and typically moves a centre by 0.1 eV, or by 0.3 for an early metal's d and 0.7 for a metal's p."}, "notes": ["Our DFT code projects the states on free atoms' orbitals, made orthogonal by Löwdin's method, and our own script averages over energy, so counts and shares are approximate.", "A shell's centre is the mean energy of the middle 80% of its filled states, over all its element's atoms, and its marks are the means around their 10% and 90% points. Its count includes its share of the bonds, so a formally empty shell has one too.", "Energies are from the Fermi level, and states are counted down to −12 eV. A shell may have gaps between its marks, so its centre is a mean and needn't be a level. Weight in a distant band can pull a mark far out, and the centre too.", "Densities of states are of both spins, and are converged to about 5%, except beside narrow peaks and in dips. Those at the Fermi level are averaged over about 0.1 eV, so beside a steep edge they take in its tail.", "The rest of the states lies in shells that aren't named, such as most elements' outer s, or in no orbital, as between the atoms. Most metals' empty p shells aren't projected on, so their neighbours' counts and shares take in part of that weight.", "The remaining notes are on the crystal's structure and ground state.", "A crystal with this formula and space group has been made, but this one began from another, predicted structure, and needn't have the same arrangement of atoms.", "r²SCAN can give a metal moments that are too large, or that the real one lacks, and can choose the wrong order."], "caution": "The crystal's structure or ground state is in some doubt; see the notes after the results.", "values": {"filled_shells": {"Ni 3d": {"electrons_per_atom": 8.8, "centre_eV": -2.39, "lower_mark_eV": -4.4, "upper_mark_eV": -0.8}}, "states_at_the_fermi_level_per_eV_per_atom": 1.3, "mean_states_per_eV_per_atom_in_ranges_from_the_fermi_level": {"−1.5 to 0 eV": 1.78, "−0.3 to 0 eV": 1.17, "0 to 0.3 eV": 1.23, "0 to 1.5 eV": 0.69}, "shares_at_the_fermi_level_percent": {"Ni 3d": 93, "the rest": 7}, "states_at_the_fermi_level_per_eV_per_atom_of_its_element": {"Ni 3d": 1.22}}, "structure": {"cell": {"a": 2.458, "c": 8.069}, "sites": [["Ni", "2a", 0, 0, 0], ["Ni", "2c", "1/3", "2/3", 0.25]], "relaxed_in": "r²SCAN", "starting_structure": "a calculated one from the Alexandria database"}, "ground_state": {"method": "r²SCAN", "program": "our DFT code", "energy_above_hull_meV_per_atom": 17, "magnetic_order": "ferromagnetic"}, "notes_on_the_results": {"notes": ["Within 1.5 eV of the Fermi level the density of states, per eV and atom and averaged over about 0.1 eV, is highest (2.99) at −1.30 eV. Within 1.5 eV of the Fermi level it is lowest (0.29) at the upper end of that range.", "The remaining notes are on the crystal's structure and ground state.", "Another structure of this formula, a measured one (COD 9013024) in space group Fm-3m, lies 17 meV per atom below the crystal."]}, "run_times": {"this_property": ["Our DFT code, r²SCAN single point with density of states (4 atoms, 1,280 k-points, 7,688-point k-mesh for the density of states, spin-polarised): 45 s on 4 vCPUs (AMD EPYC)."]}}